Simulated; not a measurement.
{"formula": "Na2RhF8", "space_group": "C2/m", "property": "relaxed structure and formation energy", "method": {"name": "r²SCAN", "program": "dft", "known_error": "On oxides and halides in our tests, it missed measured formation enthalpies by 0.07 eV per atom and volumes by 1% on average. Its competing phases and elements may have used any of our builds. Put on one zero, their energies agreed within 0.13 meV per atom in nine of ten, but about one magnetic run in fifty ended in another state."}, "notes": ["DFT took every step of the relaxation. No distortion of lower symmetry was looked for, except any that an order of spins or orbitals brings, so the crystal may be unstable against one.", "The hull is built from a list of measured and predicted phases of these elements, in the same method. Most of those were relaxed by a learned potential and then loosely by DFT, which in a few left the potential's cell as it was.", "In our tests the cohesive energies of 22 transition metals missed by 0.4 eV per atom on average, and a compound carries its elements' errors in proportion.", "A label such as F1 counts that element's sites, in the structure's order.", "The formation energy is relative to bcc Na, fcc Rh and F₂ molecules.", "Our list of phases has no other structure of this formula, so none was compared.", "Its gap is called direct or indirect in the zone of the magnetic cell, which is twice as large as the crystal's primitive cell and folds its bands.", "The calculation leaves out spin–orbit coupling, which is strong on Rh, and can change or remove the moments, and with them the order and any gap.", "r²SCAN can choose the wrong magnetic order, or give one to a crystal that really has none."], "caution": "Some of these results are doubtful; see the notes after them.", "structure": {"cell": {"a": 9.716, "b": 7.212, "c": 4.692, "beta": 113.26}, "sites": [["Na", "4i", 0.3344, 0, 0.6613], ["Rh", "2a", 0, 0, 0], ["F", "4i", 0.1192, 0, 0.78], ["F", "4i", 0.424, 0, 0.2814], ["F", "8j", 0.1275, 0.1804, 0.2638]], "relaxed_in": "r²SCAN", "before_relaxation": {"source": "a calculated one from the Alexandria database", "space_group": "C2/m", "cell": {"a": 9.849, "b": 7.388, "c": 4.832, "beta": 112.63}, "sites": [["Na", "4i", 0.3336, 0, 0.658], ["Rh", "2a", 0, 0, 0], ["F", "4i", 0.1214, 0, 0.7794], ["F", "4i", 0.4255, 0, 0.2851], ["F", "8j", 0.1258, 0.1799, 0.2582]]}}, "values": {"formation_energy_eV_per_atom": -1.973, "energy_above_hull_meV_per_atom": 23, "cohesive_energy_eV_per_atom": 3.3, "band_gap_eV": 0.52, "gap_is_direct": true, "least_direct_gap_eV": 0.52, "density_g_per_cm3": 3.31, "volume_Å3_per_atom": 13.73, "magnetic_order": "antiferromagnetic", "kind_of_order_is_decided_in_this_method": true, "net_moment_μB_per_formula_unit": 0.0, "dimensions_of_bonding": 3, "is_polar": false, "nearest_neighbours_Å": {"Rh–F": 1.83, "F–F": 2.0, "Na–F": 2.25}, "neighbours": {"Na": "8 F at 2.25 to 2.69 Å", "Rh": "6 F (2 at 1.83 and 4 at 1.88 Å) [RhF₆ octahedron]", "F1": "1 Rh at 1.83 Å and 1 Na at 2.37 Å", "F2": "1 F at 2.00 Å and 3 Na (1 at 2.25, 1 at 2.27 and 1 at 2.69 Å)", "F3": "1 Rh at 1.88 Å and 2 Na at 2.34 and 2.50 Å"}, "shortest_distances_of_other_pairs_Å": {"Na–Rh": 3.5, "Na–Na": 3.52}, "lowest_mixture_of_other_formulas": [{"formula": "NaRhF6", "space_group": "R-3", "share_of_atoms": 0.727, "formation_energy_eV_per_atom": -2.001, "structure_is_by_analogy": true}, {"formula": "NaF", "space_group": "Fm-3m", "share_of_atoms": 0.182, "formation_energy_eV_per_atom": -2.951, "structure_is_from": "the Materials Project"}, {"formula": "F2", "space_group": "C2/c", "share_of_atoms": 0.091, "formation_energy_eV_per_atom": -0.048, "structure_is_from": "the Materials Project"}], "energy_above_that_mixture_meV_per_atom": 23}, "notes_on_the_results": {"notes": ["Through its 8 F, Na shares edges with 4 Na and 1 Rh, and corners with 2 Na and 3 Rh. Through its 6 F, Rh shares edges with 2 Na, and corners with 6 Na.", "Started from a learned potential's guess instead, DFT relaxes the crystal into another form, which isn't clearly lower.", "Without a U, the gap in r²SCAN of a compound with moments on an open d shell can be several times too narrow."]}, "run_times": {"relaxation_and_ground_state": ["The learned potential PET-MAD, first guess at the structure, which DFT may not use (11 atoms): 13 s on 4 vCPUs (AMD EPYC).", "r²SCAN single point, 14 runs (11 atoms): from 11 s (5×5×5 k-mesh, light settings) to 29 s (144 k-points, spin-polarised, light settings) on 4 vCPUs (Intel Xeon), summing to 4.8 min.", "r²SCAN single point, 18 runs (spin-polarised): from 6 s (22 atoms, 63 k-points, light settings) to 37 s (22 atoms, 144 k-points) on 16 vCPUs (Intel Xeon), summing to 4.8 min.", "r²SCAN relaxation, 3 runs (11 atoms, spin-polarised): from 10 s (126 k-points, 6 steps) to 18 s (60 k-points, 6 steps) on 16 vCPUs, summing to 42 s.", "r²SCAN single point with band energies, 2 runs (22 atoms, 144 k-points, spin-polarised): 27 s (bands at 52 k-points) and 1.7 min (bands at 245 k-points) on 16 vCPUs (Intel Xeon).", "Together these used 2.4 vCPU-hours."]}}